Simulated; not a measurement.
{"formula": "Co3Pt12Zn", "space_group": "P4/mmm", "property": "plasma frequency and Fermi velocity", "method": {"name": "r²SCAN", "program": "The DFT code and BoltzTraP2 26.3.1", "known_error": "In our tests on 28 metals, its plasma frequencies missed the measured ones by 13% in the median and were mostly too high, most of all in the magnets Fe and FeSn, at 1.7 and 2.6 times the measured."}, "notes": ["BoltzTraP2 interpolated the bands from 3900 irreducible k-points. The sums over the Fermi surface are at 300 K, without spin–orbit coupling. The plasma frequency is Drude's, unscreened. All electrons are taken to have one mean free path λ, which isn't calculated. Correlations that make electrons heavier are left out.", "These are the figures of the magnetic order that is given, and can change much with that order.", "The remaining notes are on the crystal's structure and ground state.", "r²SCAN can give a metal moments that are too large, or that the real one lacks, and can choose the wrong order."], "caution": "The crystal's structure or ground state is in some doubt; see the notes after the results.", "values": {"plasma_frequency_eV": 5.17, "rms_fermi_velocity_1e5_m_per_s": 4.27, "resistivity_times_mean_free_path_1e-16_ohm_m2": 8.69, "lowest_plasma_frequency_eV": 4.93, "highest_plasma_frequency_eV": 5.28, "resistivity_times_mean_free_path_along_best_axis_1e-16_ohm_m2": 8.42, "resistivity_times_mean_free_path_along_worst_axis_1e-16_ohm_m2": 9.28, "spin_polarisation_of_current_percent": 23}, "structure": {"cell": {"a": 3.878, "c": 15.483}, "sites": [["Co", "1a", 0, 0, 0], ["Co", "2g", 0, 0, 0.25], ["Pt", "1c", 0.5, 0.5, 0], ["Pt", "1d", 0.5, 0.5, 0.5], ["Pt", "2h", 0.5, 0.5, 0.2491], ["Pt", "4i", 0, 0.5, 0.1245], ["Pt", "4i", 0, 0.5, 0.3733], ["Zn", "1b", 0, 0, 0.5]], "relaxed_in": "r²SCAN", "starting_structure": "a calculated one from the Alexandria database"}, "ground_state": {"method": "r²SCAN", "program": "dft", "energy_above_hull_meV_per_atom": 0, "magnetic_order": "ferromagnetic", "kind_of_order_is_decided_in_this_method": false}, "notes_on_the_results": {"notes": ["The plasma frequency is 5.28 eV in the ab plane and 4.93 along c, with a root mean square of 5.17.", "The resistivity times λ is 8.42 × 10⁻¹⁶ Ω m² in the ab plane and 9.28 along c, with a harmonic mean of 8.69.", "The mean plasma frequency is 4.05 eV for the majority spin and 3.21 eV for the minority spin, which add in squares. In these sums the two spins have 0.40 and 0.42 states per eV and atom, with root-mean-square velocities of 4.78 and 3.71 × 10⁵ m/s. With one relaxation time, the current's spin polarisation is 23%, in favour of the majority spin.", "The remaining notes are on the crystal's structure and ground state.", "The magnetic order is undecided, since the lowest states are too close to rank with confidence."]}, "run_times": {"this_property": ["r²SCAN single point with band energies, 37 runs (16 atoms, 1,152 k-points, spin-polarised): from 58 s to 3.5 min (both of those: bands at 260 k-points) on 16 vCPUs, summing to 78 min.", "BoltzTraP2, band interpolation and Boltzmann transport, 5 runs (16 atoms, 30 bands): from 8 s (44 irreducible k-points) to 34 s (1,467 irreducible k-points) on 4 vCPUs (AMD EPYC), summing to 81 s.", "BoltzTraP2, band interpolation and Boltzmann transport (16 atoms, 30 bands, 3,900 irreducible k-points): 2.5 min on 32 vCPUs (AMD EPYC).", "Together these used 22 vCPU-hours."]}}